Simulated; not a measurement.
{"formula": "K2PbI2F2", "space_group": "I4/mmm", "property": "relaxed structure and formation energy", "method": {"name": "r²SCAN+rVV10", "program": "dft"}, "notes": ["A learned potential took the relaxation's first steps, and DFT finished it. No distortion of lower symmetry was looked for, except any that an order of spins or orbitals brings, so the crystal may be unstable against one.", "The values with spin–orbit coupling rest on a further run, with no atom moved. All the others leave it out. In our tests on four compounds of Pb, formation energies lay 0.12 eV per atom below measured enthalpies on average without the coupling, and 0.03 below with it.", "The hull is built from a list of measured and predicted phases of these elements, in the same method. Most of those were relaxed by a learned potential and then loosely by DFT, which in a few left the potential's cell as it was.", "Without spin–orbit coupling, which lowers free atoms of Tl, Pb, Bi and Po, the cohesive energy is too high.", "The formation energy is relative to bcc K, fcc Pb, solid I₂ and F₂ molecules.", "Our list of phases has no other structure of this formula, so none was compared.", "Without spin–orbit coupling, the gap in r²SCAN+rVV10 of a halide of Tl or Pb is typically about 10% too narrow.", "With spin–orbit coupling a gap in r²SCAN+rVV10 is usually too narrow, so it needn't be nearer the real one than the gap without."], "structure": {"cell": {"a": 4.821, "c": 18.037}, "sites": [["K", "4e", 0, 0, 0.3826], ["Pb", "2a", 0, 0, 0], ["I", "4e", 0, 0, 0.1768], ["F", "4c", 0, 0.5, 0]], "relaxed_in": "r²SCAN+rVV10", "before_relaxation": {"source": "a calculated one from the Alexandria database", "space_group": "I4/mmm", "cell": {"a": 4.912, "c": 18.806}, "sites": [["K", "4e", 0, 0, 0.3779], ["Pb", "2a", 0, 0, 0], ["I", "4e", 0, 0, 0.1726], ["F", "4c", 0, 0.5, 0]]}}, "values": {"formation_energy_eV_per_atom": -2.005, "energy_above_hull_meV_per_atom": 99, "cohesive_energy_eV_per_atom": 3.38, "band_gap_eV": 3.35, "gap_is_direct": true, "least_direct_gap_eV": 3.35, "density_g_per_cm3": 4.57, "volume_Å3_per_atom": 29.94, "magnetic_order": "none", "formation_energy_with_spin_orbit_eV_per_atom": -1.954, "band_gap_with_spin_orbit_eV": 2.52, "least_direct_gap_with_spin_orbit_eV": 2.52, "dimensions_of_bonding": 3, "is_polar": false, "nearest_neighbours_Å": {"Pb–F": 2.41, "Pb–I": 3.19, "K–F": 3.21}, "neighbours": {"K": "4 F at 3.21 Å and 5 I (4 at 3.57 and 1 at 3.71 Å)", "Pb": "4 F at 2.41 Å and 2 I at 3.19 Å [PbF₄I₂ octahedron]", "I": "1 Pb at 3.19 Å and 5 K (4 at 3.57 and 1 at 3.71 Å)", "F": "2 Pb at 2.41 Å (180° apart) and 4 K at 3.21 Å"}, "lowest_mixture_of_other_formulas": [{"formula": "KPbIF2", "space_group": "Cmcm", "share_of_atoms": 0.714, "formation_energy_eV_per_atom": -2.268, "structure_is_from": "OQMD"}, {"formula": "KI", "space_group": "Fm-3m", "share_of_atoms": 0.286, "formation_energy_eV_per_atom": -1.693, "structure_is_from": "the Materials Project"}], "energy_above_that_mixture_meV_per_atom": 99}, "notes_on_the_results": {"notes": ["Through its 2 I and 4 F, Pb shares corners with 4 Pb (Pb–F–Pb 180°). That count leaves out K.", "No moments survive from a start with parallel spins.", "The band gap is direct, at the zone-boundary point k = (0.5, 0.5, 0). The valence bands are as high at the zone-boundary point k = (0.5, 0.5, 0.5), to within 0.01 eV. Here k is in the reciprocal axes of the conventional cell."], "on_the_method": {"known_error": "On compounds with a large volume per atom in our tests, it missed measured formation enthalpies by 0.06 eV per atom and volumes by 1.7% on average. Its competing phases and elements may have used any of our builds. Put on one zero, their energies agreed within 0.13 meV per atom in nine of ten, but about one magnetic run in fifty ended in another state."}}, "run_times": {"relaxation_and_ground_state": ["The learned potential PET-MAD, first guess at the structure, which DFT may not use (7 atoms): 12 s on 4 vCPUs (AMD EPYC).", "r²SCAN+rVV10 single point, 3 runs (7 atoms): from 5 s (32 k-points) to 13 s (75 k-points, spin-polarised) on 4 vCPUs (Intel Xeon), summing to 28 s.", "r²SCAN+rVV10 relaxation (7 atoms, 75 k-points, 6 steps): 19 s on 4 vCPUs (Intel Xeon).", "r²SCAN+rVV10 single point with band energies, 2 runs (7 atoms, 75 k-points): 9 s (bands at 25 k-points) and 12 s (bands at 51 k-points) on 4 vCPUs (Intel Xeon).", "r²SCAN+rVV10+SOC single point with band energies (7 atoms, 32 k-points, bands at 11 k-points): 12 s on 4 vCPUs (Intel Xeon).", "r²SCAN+rVV10+SOC single point with band energies (7 atoms, 32 k-points, with a search for the band edges over many further k-points): 6 s on 16 vCPUs (Intel Xeon).", "Together these used 7.7 vCPU-minutes."]}}